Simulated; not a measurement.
{"reaction": "Cr(thd)3 → Cr(thd)2 + thd", "what": "Loss of thd from tris(2,2,6,6-tetramethyl-3,5-heptanedionato)chromium as a radical, in the gas", "ligands": {"thd": "2,2,6,6-tetramethyl-3,5-heptanedionato"}, "about": "Each species is calculated as one uncharged molecule in vacuum, in its lowest form found, whatever its form in a real solid, liquid or vapour. Molecules are chosen to fill series, and some have never been made.", "series": ["Loss of thd from M(thd)3 as a radical, in the gas", "Loss of X from CrX3 as a radical, in the gas"], "method": {"program": "The DFT code, in Gaussian basis sets, with all electrons and scalar relativity (X2C).", "structures": "Shapes, conformers and spins were searched with the learned potential OrbMol-v2. The lowest few of each spin were then relaxed in PBE0-D3(BJ), which also gave the harmonic vibrations. That used x2c-TZVPPall on C and H, and the energies' basis on other atoms.", "energies": "Single points on those structures, each with a search for lower electronic states, in x2c-TZVPPall (quadruple zeta from K on) with added diffuse functions, and with no counterpoise correction. Open shells are unrestricted, and so is a singlet where that lowers it. Each species has the spin that is lowest in ωB97M-V, which is the main method. ωB97M(2) is a double hybrid. Its second-order term can fail badly for a partly filled d shell, above all in the first row.", "thermal_terms": "An ideal gas at 1 bar, of rigid rotors with PBE0-D3(BJ)'s unscaled harmonic vibrations. The entropy of modes under about 100 cm⁻¹ is damped by Grimme's formula. Only one conformer counts, so entropies and free energies of floppy molecules are rough. All the methods share these terms, and the spin–orbit shift.", "charges_and_bond_orders": "Intrinsic charges and spin populations come from the DFT code's own form of intrinsic atomic orbitals, and bond orders are Wiberg–Mayer indices in similar orbitals.", "spin_orbit_coupling": "Only degenerate radicals' first-order lowering is counted, from their PBE0 orbitals, or for a free atom from the DFT code's built-in PBE atom."}, "check_against_measurements": "This reaction counts as unchecked, as the check had too few cases like it. On 30 measured transition metals' bond enthalpies (nearly all to F, Cl or methyl, and none of them to Zr or Hf), ωB97M-V is off by a mean of 18 kJ/mol (4.8%), and passes the marks that were set beforehand.", "check_of_the_search": "Of 139 random reactions that were searched again, with 2.5 times the effort and other random starts, 0 of 263 species and 2 of 32 saddles came out over 4 kJ/mol lower. The largest fall in a barrier was 41 kJ/mol (13%). The reaction enthalpies moved by a mean of 0.1 kJ/mol (0.04%). That leaves out 1 whose repeat hadn't ended.", "products_less_reactants": {"enthalpy_at_298_K_kJ_per_mol": {"ωB97M-V": 350.0, "PBE0-D3(BJ)": 339.2, "r²SCAN-D4": 373.5, "ωB97M(2)": 365.9}, "agreement": "The 4 values agree on its sign. They span 34 kJ/mol, or 10% of ωB97M-V's.", "its_parts_kJ_per_mol": {"ωB97M-V electronic energy": 363.2, "spin–orbit shift": 0.0, "PBE0-D3(BJ) zero-point energy": -15.8, "heating to 298 K": 2.5}, "PBE0-D3(BJ)_entropy_at_298_K_J_per_mol_K": 245, "ωB97M-V_Gibbs_energy_at_1_bar_kJ_per_mol": {"298 K": 277, "500 K": 226, "700 K": 175}, "D3(BJ)_dispersion's_part_of_PBE0's_value_kJ_per_mol": 48.0}, "the_broken_bond_in_PBE0-D3(BJ)": {"ligand": "thd", "binds": "by 2 of its 2 possible donor atoms", "distances_Å": {"Cr–O": [1.962, 1.962]}, "sum_of_those_bonds'_orders": 0.8, "ligand's_intrinsic_charge_e": -0.5, "ligand's_Bader_charge_e": -0.65, "electronic_energy_to_part_the_unrelaxed_fragments_kJ_per_mol": 504, "their_relaxation_afterwards_kJ_per_mol": {"the rest": -105, "the ligand": -46}}, "ceilings_on_the_rate": {"method": "A rough ceiling, as no path was searched: the equilibrium constant, times the rate at which the two products would rejoin if every collision of hard spheres 5 Å across did so, and at most kT/h. A barrier to rejoining, a change of spin or the need to line up makes the real rate lower, perhaps by powers of ten. It's the forward rate alone, in the high-pressure limit, so a small molecule at a reactor's pressure can be far slower, and a surface far faster. The rates aren't checked against measurements, and an error of 10 kJ/mol changes one 8-fold at 300 °C. The methods share their entropies, whose error can be tenfold too, and isn't in the spread.", "200 °C": {"log10_of_the_rate_per_s": {"ωB97M-V": -16.2, "PBE0-D3(BJ)": -15.0, "r²SCAN-D4": -18.8, "ωB97M(2)": -17.9}, "spread_across_methods_in_powers_of_ten": 3.8, "in_ωB97M-V": {"set_by": "the products' parting", "ΔH_kJ_per_mol": 349, "log10_of_the_prefactor_of_exp(−ΔH/RT)_per_s": 22.4}}, "300 °C": {"log10_of_the_rate_per_s": {"ωB97M-V": -9.4, "PBE0-D3(BJ)": -8.4, "r²SCAN-D4": -11.6, "ωB97M(2)": -10.9}, "spread_across_methods_in_powers_of_ten": 3.1, "in_ωB97M-V": {"set_by": "the products' parting", "ΔH_kJ_per_mol": 348, "log10_of_the_prefactor_of_exp(−ΔH/RT)_per_s": 22.4}}, "400 °C": {"log10_of_the_rate_per_s": {"ωB97M-V": -4.7, "PBE0-D3(BJ)": -3.8, "r²SCAN-D4": -6.5, "ωB97M(2)": -5.9}, "spread_across_methods_in_powers_of_ten": 2.7, "in_ωB97M-V": {"set_by": "the products' parting", "ΔH_kJ_per_mol": 347, "log10_of_the_prefactor_of_exp(−ΔH/RT)_per_s": 22.3}}}, "species": [{"species": "Cr(thd)3", "name": "tris(2,2,6,6-tetramethyl-3,5-heptanedionato)chromium", "formula": "C33H57CrO6", "spin": "quartet", "⟨S²⟩_in_ωB97M-V": 3.766, "spins_tried": ["doublet", "quartet"], "starts_relaxed": {"by the learned potential": 66, "by DFT, until clearly higher": 3}, "in_PBE0-D3(BJ)": {"bonds_to_the_centre": [{"ligand": "thd", "count": 3, "binds": "by 2 of its 2 possible donor atoms", "distances_Å": {"Cr–O": [1.962, 1.962]}, "sum_of_those_bonds'_orders": 0.8, "ligand's_intrinsic_charge_e": -0.5}], "angles_degrees": {"O–Cr–O": [89, 91, 180]}, "centre's_charge_e": {"intrinsic": 1.51, "Bader": 1.96}, "centre's_intrinsic_spin_population": 2.94, "dipole_moment_D": 0.1, "highest_filled_level_eV": -6.2, "orbital_gap_eV": 4.67, "zero_point_energy_kJ_per_mol": 2231.8, "entropy_at_298_K_J_per_mol_K": 1098, "strongest_harmonic_infrared_bands_[cm⁻¹,km/mol]": [[1468, 611], [1568, 1278], [1629, 1738], [3046, 445], [3120, 460]], "atoms_Å": "Cr 0.000 0.000 0.000; C -3.343 2.150 -2.448; C -1.997 2.048 -3.169; C -2.003 0.827 -4.094; C -1.765 3.306 -3.994; C -0.926 1.802 -2.110; O -1.129 0.769 -1.409; C 0.167 2.660 -1.964; C 1.184 2.472 -1.023; C 2.335 3.463 -0.883; C 2.285 4.011 0.547; C 3.639 2.687 -1.088; C 2.272 4.619 -1.871; O 1.247 1.499 -0.217; H -3.530 1.256 -1.854; H -4.147 2.264 -3.179; H -3.365 3.015 -1.781; H -1.050 0.729 -4.619; H -2.794 0.931 -4.840; H -2.174 -0.086 -3.523; H -1.762 4.203 -3.372; H -2.571 3.412 -4.723; H -0.824 3.263 -4.545; H 0.227 3.518 -2.608; H 1.362 4.569 0.720; H 2.336 3.199 1.271; H 3.128 4.687 0.714; H 3.706 1.857 -0.386; H 3.699 2.284 -2.102; H 4.493 3.350 -0.935; H 2.314 4.272 -2.905; H 1.366 5.215 -1.742; H 3.127 5.279 -1.709; C -2.309 -4.933 -0.574; C -2.316 -3.584 0.130; C -3.663 -2.894 -0.103; C -2.101 -3.792 1.633; C -1.223 -2.634 -0.350; O -1.242 -1.504 0.217; C -0.300 -3.018 -1.327; C 0.731 -2.195 -1.790; C 1.688 -2.654 -2.886; C 1.537 -1.674 -4.054; C 1.424 -4.071 -3.376; C 3.109 -2.565 -2.324; O 0.964 -1.026 -1.366; H -2.467 -4.831 -1.649; H -1.372 -5.471 -0.411; H -3.117 -5.551 -0.177; H -4.471 -3.517 0.287; H -3.841 -2.734 -1.169; H -3.690 -1.926 0.397; H -2.110 -2.837 2.157; H -2.895 -4.425 2.037; H -1.144 -4.281 1.827; H -0.391 -4.001 -1.751; H 2.245 -1.929 -4.845; H 0.528 -1.717 -4.473; H 1.728 -0.653 -3.725; H 1.530 -4.804 -2.574; H 0.426 -4.172 -3.809; H 2.148 -4.324 -4.154; H 3.831 -2.827 -3.100; H 3.242 -3.255 -1.488; H 3.320 -1.556 -1.972; C 2.134 -1.065 4.930; C 2.142 -1.353 3.436; C 3.522 -1.029 2.860; C 1.824 -2.833 3.201; C 1.114 -0.545 2.649; O 1.135 -0.767 1.404; C 0.243 0.346 3.283; C -0.737 1.085 2.615; C -1.647 2.058 3.358; C -1.404 3.447 2.759; C -3.093 1.633 3.093; C -1.398 2.105 4.859; O -0.957 1.028 1.371; H 2.365 -0.019 5.143; H 1.172 -1.307 5.386; H 2.894 -1.677 5.419; H 3.773 0.023 3.015; H 4.283 -1.636 3.357; H 3.550 -1.233 1.791; H 1.830 -3.062 2.136; H 0.841 -3.091 3.602; H 2.569 -3.456 3.700; H 0.329 0.466 4.348; H -0.376 3.773 2.932; H -1.583 3.438 1.684; H -2.075 4.174 3.223; H -3.293 1.597 2.023; H -3.780 2.344 3.557; H -3.293 0.644 3.512; H -0.383 2.429 5.093; H -2.087 2.818 5.317; H -1.569 1.134 5.329"}}, {"species": "Cr(thd)2", "name": "bis(2,2,6,6-tetramethyl-3,5-heptanedionato)chromium", "formula": "C22H38CrO4", "spin": "quintet", "⟨S²⟩_in_ωB97M-V": 6.01, "spins_tried": ["singlet", "triplet", "quintet"], "starts_relaxed": {"by the learned potential": 62, "by DFT, until clearly higher": 6}, "in_PBE0-D3(BJ)": {"bonds_to_the_centre": [{"ligand": "thd", "count": 2, "binds": "by 2 of its 2 possible donor atoms", "distances_Å": {"Cr–O": [1.959, 1.959]}, "sum_of_those_bonds'_orders": 0.74, "ligand's_intrinsic_charge_e": -0.59}], "angles_degrees": {"O–Cr–O": [89, 91, 180]}, "centre's_charge_e": {"intrinsic": 1.18, "Bader": 1.49}, "centre's_intrinsic_spin_population": 3.93, "dipole_moment_D": 0.0, "highest_filled_level_eV": -5.58, "orbital_gap_eV": 4.12, "zero_point_energy_kJ_per_mol": 1485.2, "entropy_at_298_K_J_per_mol_K": 821, "strongest_harmonic_infrared_bands_[cm⁻¹,km/mol]": [[1472, 315], [1490, 456], [1569, 1033], [1620, 1074], [3121, 313]], "atoms_Å": "Cr 0.000 0.000 0.000; C 2.272 3.748 1.584; C 1.104 4.078 0.649; C 1.636 4.297 -0.770; C 0.415 5.347 1.132; C 0.189 2.857 0.612; O 0.754 1.796 0.212; C -1.152 2.941 0.995; C -2.038 1.860 0.983; C -3.493 2.019 1.413; C -3.735 1.057 2.580; C -4.370 1.609 0.227; C -3.855 3.434 1.842; O -1.726 0.685 0.625; H 2.985 4.576 1.592; H 1.923 3.591 2.607; H 2.786 2.847 1.252; H 0.823 4.539 -1.460; H 2.141 3.403 -1.133; H 2.344 5.128 -0.776; H 1.133 6.170 1.129; H 0.037 5.242 2.150; H -0.415 5.631 0.481; H -1.526 3.896 1.319; H -3.489 0.036 2.292; H -3.125 1.329 3.444; H -4.784 1.096 2.880; H -4.133 0.594 -0.092; H -5.423 1.651 0.512; H -4.221 2.281 -0.622; H -4.907 3.465 2.134; H -3.716 4.152 1.032; H -3.265 3.762 2.701; C -2.272 -3.754 -1.574; C -1.103 -4.080 -0.640; C -0.413 -5.350 -1.118; C -1.633 -4.295 0.781; C -0.189 -2.858 -0.607; O -0.753 -1.796 -0.209; C 1.153 -2.943 -0.991; C 2.037 -1.861 -0.982; C 3.492 -2.020 -1.416; C 3.727 -1.064 -2.589; C 4.371 -1.601 -0.235; C 3.855 -3.437 -1.839; O 1.725 -0.685 -0.626; H -2.786 -2.852 -1.245; H -1.924 -3.599 -2.598; H -2.984 -4.582 -1.579; H -1.131 -6.174 -1.113; H 0.417 -5.631 -0.468; H -0.036 -5.248 -2.138; H -2.341 -5.126 0.790; H -0.820 -4.534 1.471; H -2.139 -3.400 1.141; H 1.527 -3.898 -1.312; H 3.481 -0.041 -2.306; H 3.114 -1.341 -3.450; H 4.775 -1.102 -2.894; H 4.228 -2.269 0.617; H 4.133 -0.585 0.079; H 5.424 -1.642 -0.525; H 3.719 -4.151 -1.024; H 3.264 -3.770 -2.694; H 4.906 -3.467 -2.133"}}, {"species": "thd", "name": "the neutral radical of the 2,2,6,6-tetramethyl-3,5-heptanedionato ligand", "formula": "C11H19O2", "smiles": "CC(C)(C)C(=O)C=C([O])C(C)(C)C", "spin": "doublet", "⟨S²⟩_in_ωB97M-V": 0.768}], "run_times": ["search over shapes, conformers and spins, with the learned potential OrbMol-v2, 3 runs (32 to 97 atoms): 176 to 5,198 s each on 4 vCPUs (AMD EPYC, Intel Xeon).", "PBE0-D3(BJ) relaxations and vibrations, in the DFT code, 2 runs (65 to 97 atoms): 333 to 521 s each on one H200.", "single points in four functionals, with PBE0's charges and bond orders, in the DFT code, 2 runs (65 to 97 atoms): 62 to 148 s each on one H200.", "PBE0-D3(BJ) relaxations and vibrations, in the DFT code (32 atoms): 229 s on 16 vCPUs (AMD EPYC).", "single points in four functionals, with PBE0's charges and bond orders, in the DFT code, 2 runs (32 atoms): 104 to 150 s each on 16 vCPUs (AMD EPYC, Intel Xeon).", "PBE0-D3(BJ) single points of the two unrelaxed fragments, in the DFT code (65 atoms): 69 s on 32 vCPUs (AMD EPYC).", "ωB97M-V relaxation and vibrations, in the DFT code, with no result as it passed its time limit: 28,804 s on 32 vCPUs (AMD EPYC).", "ωB97M-V relaxation and vibrations, in the DFT code, with no result as it passed its time limit: 28,804 s on 60 vCPUs (AMD EPYC).", "ωB97M-V relaxation and vibrations, in the DFT code, 2 runs (32 to 65 atoms): 180 to 2,954 s each on 32 vCPUs (AMD EPYC, Intel Xeon).", "single points in four functionals, with PBE0's charges and bond orders, in the DFT code (65 atoms): 75 s on one H100."]}